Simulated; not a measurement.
{"formula": "MoRh2Ir", "space_group": "Cmcm", "property": "Bader charges", "method": {"name": "r²SCAN, with Bader's analysis of the density", "program": "our DFT code", "known_error": "In our tests on over 100 crystals, our DFT code's and VASP's mean charges of an element differed by 0.01 e in the median, and by about 0.3 e at most, in perchlorates, where our DFT code's match a calculation with all the electrons."}, "notes": ["A Bader charge is not an oxidation state: in a salt it's usually smaller, and in an alloy it also counts how the atoms share the space.", "Our own script averages the atoms' charges, and gives any maximum of the density on a bond between two like atoms of a non-metal or metalloid to those atoms.", "Electrons between the atoms, as in an electride, count as an atom's unless the density has a maximum there.", "The values leave out spin–orbit coupling."], "structure": {"cell": {"a": 5.461, "b": 9.5, "c": 4.357}, "sites": [["Mo", "4c", 0, 0.1686, 0.25], ["Rh", "8g", 0.2494, 0.9181, 0.25], ["Ir", "4c", 0, 0.6668, 0.25]], "relaxed_in": "r²SCAN", "starting_structure": "a calculated one from the Open Quantum Materials Database"}, "values": {"mean_charges_e": {"Mo": 1.1, "Rh": -0.26, "Ir": -0.57}, "mean_basin_volumes_Å3": {"Mo": 12.2, "Rh": 14.1, "Ir": 16.2}}, "ground_state": {"method": "r²SCAN", "program": "our DFT code", "energy_above_hull_meV_per_atom": 3, "magnetic_order": "none"}, "run_times": {"this_property": ["Our DFT code, r²SCAN single point with Bader charges (8 atoms, 864 k-points): 55 s on 4 vCPUs (Intel Xeon)."]}}